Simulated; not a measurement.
{"formula": "Cs3Ca2PbF9", "space_group": "P-3m1", "property": "refractive index and optical absorption", "method": {"name": "r²SCAN with spin–orbit coupling, by independent particles, with the shift that would give HSE06's gap without the coupling, and without excitons, local fields or phonons", "program": "dft", "known_error": "In our tests it missed 15 measured gaps of compounds of Tl, Pb or Bi by 0.4 eV on average, mostly too low, and eight refractive indices were 4% too high."}, "notes": ["Each transition is smeared by 0.1 eV, which limits how well an onset is placed.", "In our tests on five halides of Tl or Pb, HSE06's gap with the coupling was 0.4 to 1.0 eV narrower than the measured one.", "The remaining notes are on the crystal's structure and ground state.", "Without spin–orbit coupling, the gap in r²SCAN of a halide of Tl or Pb is typically about 10% too narrow.", "With spin–orbit coupling a gap in r²SCAN is usually too narrow, so it needn't be nearer the real one than the gap without."], "structure": {"cell": {"a": 6.526, "c": 8.014}, "sites": [["Cs", "1a", 0, 0, 0], ["Cs", "2d", "1/3", "2/3", 0.334], ["Ca", "2d", "1/3", "2/3", 0.8445], ["Pb", "1b", 0, 0, 0.5], ["F", "3e", 0.5, 0, 0], ["F", "6i", 0.1738, 0.8262, 0.6781]], "relaxed_in": "r²SCAN", "starting_structure": "a calculated one from the Alexandria database"}, "values": {"refractive_index_at_long_wavelengths": 1.57, "electronic_permittivity": 2.48, "refractive_index_at_589_nm": 1.59, "birefringence_at_long_wavelengths": 0.0, "birefringence_at_589_nm": 0.0, "abbe_number": 52, "onset_of_direct_absorption_at_1_per_μm_eV": 5.88, "onset_above_band_gap_eV": 0.08, "onset_of_direct_absorption_at_10_per_μm_eV": 5.94, "direct_absorption_at_589_nm_per_μm": 0, "efficiency_of_an_ideal_solar_cell_0.5_μm_thick_by_direct_absorption_percent": 0.0}, "ground_state": {"method": "r²SCAN", "program": "dft", "energy_above_hull_meV_per_atom": 5, "magnetic_order": "none"}, "notes_on_the_results": {"notes": ["Every transition is moved up by 0.85 eV, which without the coupling would make the least direct gap 6.73 eV, as in HSE06. The coupling narrows r²SCAN's least direct gap by 0.85 eV, to 5.03 eV, which the shift makes 5.88 eV. It narrows r²SCAN's band gap by 0.85 eV, and the same change turns the 6.65 eV in HSE06 into 5.80 eV.", "Up to 13 eV, the mean ε₂, smoothed by 0.1 eV, has 5 peaks, of which the lowest in energy and the most prominent are 2.2 at 6.1 eV, 1.8 at 7.4 eV, 1.5 at 9.6 eV and 2.6 at 11.2 eV.", "Without the coupling, by the same functional and shift, absorption would reach 1 per μm at 6.73 eV, which is 0.08 eV above its band gap of 6.65 eV; the index at 589 nm would be 1.58; the Abbe number would be 57.1; a film's efficiency would be 0.0%."]}, "run_times": {"this_property": ["r²SCAN single point (15 atoms, 36 k-points): 5 s on 4 vCPUs (AMD EPYC).", "HSE06 single point with band energies (15 atoms, 18 k-points, bands at 3 k-points): 13 s on 16 vCPUs (AMD EPYC).", "r²SCAN+SOC single point with band energies (15 atoms, 36 k-points, with a search for the band edges over many further k-points): 11 s on 16 vCPUs (AMD EPYC).", "r²SCAN+SOC single point with independent-particle optics (15 atoms, 4×4×4 k-mesh, 16×16×16 k-mesh for the optics, 268 bands): 9.9 min on 16 vCPUs (AMD EPYC).", "r²SCAN single point with independent-particle optics (15 atoms, 4×4×4 k-mesh, 16×16×16 k-mesh for the optics, 134 bands): 90 s on 16 vCPUs (AMD EPYC).", "r²SCAN single point with independent-particle optics (15 atoms, 72 k-points, 134 bands, k·p interpolation between the k-points): 57 s on 4 vCPUs (AMD EPYC).", "Together these used 3.2 vCPU-hours."]}}